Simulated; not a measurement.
{"formula": "PdCu3", "space_group": "Pm-3m", "property": "relaxed structure and ground state", "method": {"name": "optB86b-vdW", "program": "VASP 6.6.1", "in_general": "The crystal is relaxed with density functional theory in VASP, a plane-wave PAW code, using optB86b-vdW, a nonlocal van der Waals functional, with spin. DFT starts from a learned potential's guess (PET-MAD or PET-OMat) where that lies near the starting structure, and from the starting structure too where the guess goes far. A few collinear magnetic orders are tried wherever a moment survives, and the relaxation keeps the starting symmetry unless such an order lowers it. All this is at 0 K, for perfectly ordered crystals, without zero-point energy, spin–orbit coupling or a Hubbard U. VASP gives the energies, forces and stresses, and our own optimiser moves the atoms and the cell, with the stress corrected for the finite cutoff."}, "structure": {"cell": {"a": 3.689}, "sites": [["Pd", "1a", 0, 0, 0], ["Cu", "3c", 0, 0.5, 0.5]], "relaxed_in": "optB86b-vdW", "starting_structure": "a measured one from the Crystallography Open Database", "before_relaxation": {"space_group": "Pm-3m", "cell": {"a": 3.69}, "sites": [["Pd", "1a", 0, 0, 0], ["Cu", "3c", 0, 0.5, 0.5]]}}, "values": {"volume_Å3_per_atom": 12.55, "density_g_per_cm3": 9.82, "formation_energy_eV_per_atom": -0.102, "band_gap_eV": 0.0, "magnetic_order": "none"}, "measured": ["Measured at an unlisted temperature: a = 3.690 Å (Wyckoff, The Structure of Crystals, second edition, 1931; COD 5910109). Cells that old were often given in kX units, and so may be 0.2% too short. The relaxed volume is 0.1% smaller."], "notes_on_the_results": {"notes": ["Relaxed PdCu₃: space group Pm-3m, 4 atoms in the primitive cell, 12.55 Å³ per atom, 9.82 g/cm³", "Neighbours: Pd has 12 Cu at 2.61 Å [cuboctahedron]. Cu has 4 Pd at 2.61 Å and 8 Cu at 2.61 Å [cuboctahedron]. The shortest Pd–Pd distance is 3.69 Å.", "Formation energy: −0.102 eV per atom, from fcc Pd (space group Fm-3m, ferromagnetic in optB86b-vdW, unlike the real metal) and fcc Cu (space group Fm-3m).", "Magnetism: no moments. No lower state came from starting with parallel spins.", "Band gap (optB86b-vdW): none, so it is a metal. The density of states at the Fermi level, averaged over about 0.1 eV, is 0.38 per eV per atom."]}, "run_times": {"this_calculation": ["VASP, optB86b-vdW single point, 3 runs (4 atoms, light settings): from 14 s (500 k-points) to 21 s (500 k-points, spin-polarised) on 16 vCPUs, summing to 50 s.", "The learned potential PET-OMat, finite-difference Hessian to precondition DFT's relaxation, 2 runs (4 atoms): 5 s each on 4 vCPUs (AMD EPYC).", "VASP, optB86b-vdW relaxation, 2 runs (4 atoms, 3 steps): 33 s (500 k-points) and 1.7 min (2,000 k-points) on 16 vCPUs (AMD EPYC).", "VASP, optB86b-vdW single point with band energies (4 atoms, 864 k-points, bands at 91 k-points): 29 s on 16 vCPUs (Intel Xeon).", "Together these used 57 vCPU-minutes."]}}